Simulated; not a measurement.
{"formula": "CsKSb2O4", "space_group": "C2", "property": "effective masses", "method": {"name": "r²SCAN without spin–orbit coupling or phonons, as the bare bands' conductivity masses, averaged over each edge's carriers at 300 K", "program": "The DFT code and BoltzTraP2 26.3.1", "known_error": "We have no test on bands as narrow as its holes', whose masses depend strongly on the functional, and whose real carriers often hop as small polarons, while in our tests the electrons' masses of 12 semiconductors were 8% off HSE06's."}, "notes": ["A carrier's mass is the harmonic mean over directions.", "The distance to the next band is the least at one k-point, among the states within 0.1 eV of the edge.", "Coordinates of k are in the reciprocal axes of the conventional cell.", "The remaining notes are on the crystal's structure and ground state.", "The gap in r²SCAN is typically 20 to 30% too narrow, by our tests."], "structure": {"cell": {"a": 7.865, "b": 9.996, "c": 5.554, "beta": 123.77}, "sites": [["Cs", "2a", 0, 0, 0], ["K", "2b", 0, 0.7253, 0.5], ["Sb", "2a", 0, 0.4193, 0], ["Sb", "2b", 0, 0.2563, 0.5], ["O", "4c", 0.1818, 0.3757, 0.4586], ["O", "4c", 0.1817, 0.2971, 0.9632]], "relaxed_in": "r²SCAN", "starting_structure": "a calculated one from the Open Quantum Materials Database"}, "values": {"electron_mass_mₑ": 0.96, "electron_masses_by_direction_mₑ": {"along b": 0.83, "at 3° from c": 0.84, "at 3° from the normal to the bc plane": 1.3}, "electron_density_of_states_mass_mₑ": 1.5, "effective_density_of_conduction_states_at_300_K_per_cm3": 4.4e+19, "conduction_bottom_at": "near k = (0.2, 1, 0.05)", "distance_to_the_next_conduction_band_eV": 1.09, "hole_mass_mₑ": 3.3, "hole_masses_by_direction_mₑ": {"at 6° from c": 1.3, "at 6° from the normal to the bc plane": 14, "along b": 14}, "hole_density_of_states_mass_mₑ": 7.9, "effective_density_of_valence_states_at_300_K_per_cm3": 5.6e+20, "valence_top_at": "near k = (0, 0.44, 0)", "distance_to_the_next_valence_band_eV": 0.97}, "ground_state": {"method": "r²SCAN", "program": "dft", "energy_above_hull_meV_per_atom": 21, "magnetic_order": "none"}, "run_times": {"this_property": ["r²SCAN single point with band energies, 2 runs (8 atoms, 60 k-points): 8 s (bands at 2 k-points) and 36 s (bands at 97 k-points) on 4 vCPUs (Intel Xeon).", "r²SCAN single point with band energies, 4 runs (8 atoms, 60 k-points): from 10 s to 18 s (both of those: bands at 320 k-points) on 16 vCPUs, summing to 56 s.", "BoltzTraP2, band interpolation and Boltzmann transport (8 atoms, 2 bands, 604 irreducible k-points): 5 s on 4 vCPUs (AMD EPYC).", "Together these used 18 vCPU-minutes."]}}